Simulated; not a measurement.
{"formula": "FeCoPt", "space_group": "P6_3/mmc", "property": "orbital make-up of the electronic states", "method": {"name": "r²SCAN, with Löwdin's projections of the states", "program": "our DFT code", "known_error": "In our tests on 61 crystals, our DFT code and VASP agreed within 0.05 eV on a centre and 1 point on a share nine times in ten, but another choice of orbitals often changes a share by 10 to 60% of itself, and typically moves a centre by 0.1 eV, or by 0.3 for an early metal's d and 0.7 for a metal's p."}, "notes": ["Our DFT code projects the states on free atoms' orbitals, made orthogonal by Löwdin's method, and our own script averages over energy, so counts and shares are approximate.", "A shell's centre is the mean energy of the middle 80% of its filled states, over all its element's atoms, and its marks are the means around their 10% and 90% points. Its count includes its share of the bonds, so a formally empty shell has one too.", "Energies are from the Fermi level, and states are counted down to −12 eV. A shell may have gaps between its marks, so its centre is a mean and needn't be a level. Weight in a distant band can pull a mark far out, and the centre too.", "Densities of states are of both spins, and are converged to about 5%, except beside narrow peaks and in dips. Those at the Fermi level are averaged over about 0.1 eV, so beside a steep edge they take in its tail.", "The rest of the states lies in shells that aren't named, such as most elements' outer s, or in no orbital, as between the atoms. Most metals' empty p shells aren't projected on, so their neighbours' counts and shares take in part of that weight.", "These states are calculated without spin–orbit coupling, which would split Pt 5d.", "The remaining notes are on the crystal's structure and ground state.", "r²SCAN puts the magnetic metals Cr, Fe and Co too low in energy beside many of their compounds, so one that has been made can seem unstable, most of all where that element is among its competing phases.", "r²SCAN can give a metal moments that are too large, or that the real one lacks, and can choose the wrong order."], "caution": "The crystal's structure or ground state is in some doubt; see the notes after the results.", "structure": {"cell": {"a": 4.128, "c": 5.229}, "sites": [["Fe", "2c", "1/3", "2/3", 0.25], ["Co", "2d", "1/3", "2/3", 0.75], ["Pt", "2a", 0, 0, 0]], "relaxed_in": "r²SCAN", "starting_structure": "a calculated one from the Alexandria database"}, "values": {"filled_shells": {"Fe 3d": {"electrons_per_atom": 6.6, "centre_eV": -3.1, "lower_mark_eV": -5.3, "upper_mark_eV": -0.9}, "Co 3d": {"electrons_per_atom": 7.8, "centre_eV": -2.39, "lower_mark_eV": -4.8, "upper_mark_eV": -0.8}, "Pt 5d": {"electrons_per_atom": 9.0, "centre_eV": -3.85, "lower_mark_eV": -6.0, "upper_mark_eV": -1.2}}, "states_at_the_fermi_level_per_eV_per_atom": 0.25, "mean_states_per_eV_per_atom_in_ranges_from_the_fermi_level": {"−1.5 to 0 eV": 1.31, "−0.3 to 0 eV": 0.45, "0 to 0.3 eV": 0.24, "0 to 1.5 eV": 0.67}, "shares_at_the_fermi_level_percent": {"Co 3d": 32, "Fe 3d": 20, "Pt 5d": 18, "the rest": 31}, "states_at_the_fermi_level_per_eV_per_atom_of_its_element": {"Fe 3d": 0.15, "Co 3d": 0.24, "Pt 5d": 0.13}}, "ground_state": {"method": "r²SCAN", "program": "our DFT code", "energy_above_hull_meV_per_atom": 86, "magnetic_order": "ferromagnetic"}, "notes_on_the_results": {"notes": ["Within 1.5 eV of the Fermi level the density of states, per eV and atom and averaged over about 0.1 eV, is highest (2.43) at −1.35 eV. It stays above half of that from −1.78 to −0.88 eV, which reaches beyond those 1.5 eV. Within 1.5 eV of the Fermi level it is lowest (0.23) at +0.10 eV.", "The remaining notes are on the crystal's structure and ground state.", "The search of magnetic orders also led to another form, with space group P-3m1 and 13.00 Å³ per atom, which is 19 meV per atom lower, and which the energy above the hull doesn't count."]}, "run_times": {"this_property": ["Our DFT code, r²SCAN single point with density of states (6 atoms, 700 k-points, 4,212-point k-mesh for the density of states, spin-polarised): 11 s on 16 vCPUs (AMD EPYC)."]}}